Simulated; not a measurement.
{"step": "OH* → H* + O*", "face": "MnP-type RhSi(011)", "about": "Part of a network of reactions for the thermal atomic layer deposition of RhSi on itself. The slab was cut from the crystal at rev-vdW-DF2's lattice (a = 5.570, b = 3.107, c = 6.393 Å), and is 7.0 Å thick, with its lowest 50% of atoms held and Si outermost. In rev-vdW-DF2 it had the lowest surface energy of 38 endings of 9 low-index faces that aren't polar, each in its smallest cell, at chemical potentials midway between those of the film's equilibria with its two neighbouring solids. In rev-vdW-DF2's tests of this slab with Cl, CO and an adatom, a finer k-mesh than the energies' moved an energy of adsorption by up to 0.02 eV (1.2%), and more held layers by 0.05 eV (3.8%), where the percentages are of those energies' mean size. The film is taken to be this form of the crystal, though it may grow in another, or be amorphous.", "method": "Plane-wave PAW DFT in our DFT code. rev-vdW-DF2 made the structures and vibrations, from starts that learned potentials proposed, and r²SCAN+rVV10, optB88-vdW and RPBE are single points on those structures. optB88-vdW is close kin to rev-vdW-DF2, so their agreement shows little, and RPBE has no dispersion, so it binds large fragments too weakly. A star marks what is adsorbed. Each fragment is alone in its cell on a clean face, where a film that grows is crowded and rough. Energies are electronic, with no zero-point energy unless they say so. The slab is Rh48Si48, with its lowest 48 atoms held, in a cell of 1.58 nm² by 22.5 Å, with a dipole correction. Its k-mesh is 2×2 shifted for structures and 2×2 shifted for energies, which are extrapolated from a Gaussian smearing of 0.2 eV. Each energy had a search for lower electronic states. rev-vdW-DF2's also tested for a magnet, and the other methods have spin only where it found one. Wavenumbers are with the slab held still, so by the reduced mass the stretch of a bond to one of its atoms is too low, by up to about half where that atom is much the lighter. Reactants and products are each at their lowest found, and apart, from runs that aren't among those timed here. Atoms count as bonded within 1.22 times the sum of their covalent radii plus 0.1 Å, and hollows of different stacking aren't told apart.", "search": "The learned potential PET-MAD began 18 scans and 40 guesses with the bonds half made, and refined the lowest, which it also tried at 24 other places. Another learned potential climbed from 32 copies of the lowest tops. DFT tried 2 of the lowest paths, and a lower one may exist. Moves between sites and conformers are taken to be faster than the step. One calculator jumped between all these structures, which is the likely cause of any warning on its trajectory's energy.", "known_errors": ["Against 15 barriers of small molecules on Ru, Rh, Ir and NiAl, derived from measurements (three are those of functionals that match molecular beams, one of them RPBE), the mean absolute error was 0.41 eV (46% of the mean size) in rev-vdW-DF2, 0.50 (55%) in r²SCAN+rVV10, 0.35 (39%) in optB88-vdW and 0.16 (18%) in RPBE. On average rev-vdW-DF2 put the 7 from the gas 0.56 eV (77%) too low, the 5 splittings on the surface 0.29 eV (31%) too low and the 3 recombinations 0.28 eV (22%) too high. In rev-vdW-DF2, 29 differences between them of over 0.2 eV (0.87 on average) were 58% off, and 86% had the right sign. So rev-vdW-DF2 missed our pass mark (0.2 eV and 25%, with differences under 50% off and 85% right in sign). RPBE met it. Trends between faces are barely tested. No measured case had a halogen, a precursor or a large ligand, or was on Mo or a silicide.", "A random 162 steps were searched again on PET-MAD alone, about three times as hard and from another seed. In rev-vdW-DF2 its top was over 0.1 eV lower (about 14% of a typical barrier) in 24, and that much higher in 11. Only 10 of the lower ones were converged saddles that lead to the products, and those were at most 0.5 eV lower.", "As a test of the program alone, VASP made r²SCAN+rVV10 single points on the same structures for 1099 steps of smaller fragments without spin. Its barriers differed from our DFT code's by a mean 0.004 eV (0.6% of their mean size), and by at most 0.03."], "outcome": "The top is a saddle that was converged on DFT's forces, with a negative curvature along its mode. DFT relaxations from its two sides gave the structures before and after it. Those could stop at 0.05 eV/Å, so either may be a shelf and no true minimum.", "top_above_the_reactants_eV": {"rev-vdW-DF2": 1.52, "r²SCAN+rVV10": 1.66, "optB88-vdW": 1.54, "RPBE": 1.59, "range": "0.14 eV, 9% of their mean size (0.14 eV without RPBE)"}, "reaction_energy_eV": {"rev-vdW-DF2": 1.08, "r²SCAN+rVV10": 1.16, "optB88-vdW": 1.0, "RPBE": 1.16, "range": "0.16 eV, 15% of their mean size (0.16 eV without RPBE)", "signs": "agree"}, "rates": {"about": "By transition-state theory, at kT/h over the highest in free energy of the top and the two sides, with no tunnelling, diffusion or count of equivalent paths. Where two fragments meet, a constant is per site, and is to be multiplied by both coverages. The adsorbate's atoms vibrate harmonically on a rigid slab, with imaginary modes and those under 50 cm⁻¹ raised to that, which understates the entropy of what is loosely bound.", "°C": [200, 300, 400], "forward": {"rev-vdW-DF2_zero_point_change_to_the_top_eV": -0.16, "rev-vdW-DF2_prefactor_over_the_top_at_300_°C_per_s": "3.4e+12", "log10_rate_constant_per_s": {"rev-vdW-DF2": [-1.9, 0.6, 2.4], "r²SCAN+rVV10": [-3.4, -0.6, 1.4], "optB88-vdW": [-2.2, 0.4, 2.2], "RPBE": [-2.7, 0.0, 1.9], "range": [1.5, 1.2, 1.0], "range_without_RPBE": [1.5, 1.2, 1.0]}}, "backward": {"rev-vdW-DF2_zero_point_change_to_the_top_eV": -0.08, "rev-vdW-DF2_prefactor_over_the_top_at_300_°C_per_s": "8.2e+12", "log10_rate_constant_per_s": {"rev-vdW-DF2": [9.0, 9.7, 10.3], "r²SCAN+rVV10": [8.4, 9.2, 9.8], "optB88-vdW": [7.9, 8.8, 9.5], "RPBE": [9.2, 9.9, 10.4], "range": [1.3, 1.1, 0.9], "range_without_RPBE": [1.1, 0.9, 0.8]}}}, "in_rev-vdW-DF2": {"apart": {"OH*": "O to 1 Si", "H*": "H to 1 Si", "O*": "O to 1 Rh and 1 Si"}, "along_the_path": {"before": {"eV_against_the_top_on_the_structures_mesh": -1.52, "parting_O1–H2_Å": 0.97, "bonded": "O to 1 Si"}, "top": {"eV_against_the_top_on_the_structures_mesh": 0.0, "parting_O1–H2_Å": 1.62, "bonded": "O to 1 Si; H to 1 Rh"}, "after": {"eV_against_the_top_on_the_structures_mesh": -0.33, "parting_O1–H2_Å": 3.14, "bonded": "O to 1 Si; H to 2 Rh"}}, "at_the_top": {"bonds_to_the_slab_Å": {"O1–Si(s)": [1.59], "H2–Rh(s)": [1.72]}, "bader_charge_e": -1.18, "bader_charges_e": {"O1": -1.3, "H2": 0.12}, "work_function_eV": {"clean": 4.84, "with_it": 5.32}, "d_band_centre_of_the_bonded_atoms_when_clean_eV": -2.06, "largest_move_of_a_slab_atom_Å": 0.32, "wavenumbers_cm-1": "694i 126 306 590 800 1188", "structure_Å": "O1 0.00 0.00 1.78; H2 1.17 0.59 0.83; Si(s) -0.59 -0.10 0.31; Rh(s) 1.38 1.08 -0.81"}}, "run_times": ["a search for a fragment's poses with the learned potential PET-MAD (98 atoms): 318 s on 16 vCPUs (AMD EPYC).", "a search for a step's saddles with the learned potential PET-MAD (98 atoms): 320 s on 16 vCPUs (AMD EPYC).", "rev-vdW-DF2 search for a saddle and its ends in our DFT code, with the learned potential PET-MAD choosing the steps (98 atoms): 625 s on 16 vCPUs (AMD EPYC).", "rev-vdW-DF2 relaxation of a slab in our DFT code (96 atoms): 34 s on 16 vCPUs (AMD EPYC).", "rev-vdW-DF2 single point on a slab in our DFT code, with a search for lower electronic states, 3 runs (96 to 98 atoms): 20 to 224 s each on 16 vCPUs (AMD EPYC).", "r²SCAN+rVV10 single point on a slab in our DFT code, with a search for lower electronic states, 2 runs (96 to 98 atoms): 98 to 174 s each on 16 vCPUs (AMD EPYC).", "optB88-vdW single point on a slab in our DFT code, with a search for lower electronic states, 2 runs (96 to 98 atoms): 34 to 45 s each on 16 vCPUs (AMD EPYC).", "RPBE single point on a slab in our DFT code, with a search for lower electronic states, 2 runs (96 to 98 atoms): 19 to 32 s each on 16 vCPUs (AMD EPYC).", "searches for saddles and their ends with a learned potential, and not DFT (98 atoms): 19 s on one shared H100.", "rev-vdW-DF2 force constants of an adsorbate by finite differences in our DFT code (98 atoms): 513 s on 16 vCPUs (AMD EPYC)."]}